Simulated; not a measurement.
{"material": "amorphous Al₀.₅Si₀.₅O₀.₇N₀.₇ on Si", "family": "amorphous insulators on silicon, germanium and other cubic channels", "design": {"channel": "Si", "host": "Al", "guest": "Si", "share": 0.5, "nitrogen": 0.5}, "what": "one periodic stack of amorphous Al₀.₅Si₀.₅O₀.₇N₀.₇ and Si(001), with two interfaces", "formula": "Al30N48O49Si118", "method": "A stack is periodic, with two abrupt interfaces on Si(001), and has no native oxide, interlayer, hydrogen or fixed charge. The insulator has just enough extra anions to take the electrons of the faces' cut bonds. The insulator was melted and quenched between the faces by the learned potential PET-MAD, with every mass set to 25 u, under restraints that keep the channel whole, its back bonds free of anions, the anions apart and the film unpolarised. Then r²SCAN relaxed it for up to about eight steps at one k-point, with the channel's inner planes held, and lined up the two sides by the potentials at their atoms. The insulator's edges are medians over 6 cells of the glass alone, which PET-MAD quenched and r²SCAN relaxed. They are from PBE0 with 1/ε∞ of exact exchange, in one snapshot of PET-MAD's zero-point and 300 K vibrations. The channel's edges are HSE06's at r²SCAN's lattice, with the valence edge raised as spin–orbit coupling raises r²SCAN's. The code is our DFT code, but for the channel's lattice and spin–orbit shift and the glass's ε∞, which are VASP's.", "check_against_measurements": {"summary": "This method failed its check, against internal photoemission from one group on 12 channels and photoemission from seven groups on silicon. Between channels, a change in the insulator's conduction edge over the channel's valence edge was 0.68 eV off (root mean square), where 0.5 was allowed and predicting no change gives 0.70. A change of insulator was 0.69 eV off for electrons, against 0.64, and 0.87 for holes, against 0.92. Without silica, both were about twice as far off as predicting no change. Against internal photoemission, the conduction edges of insulators other than silica lay 0.5 eV too low on silicon, on average, and 0.5 eV too high on germanium. Barriers for holes were 0.7 eV too high on average, and Al₂O₃'s and HfO₂'s on silicon 0.9 to 2.3 eV too high. Nine of the alloy channels weren't compared, SiGe among them. The channel's gap, which the barrier for electrons subtracts, is unchecked, as are the density, the permittivity and the bonds.", "properties": {}}, "caveats": ["The potential feels no long-range field, and it sets where the ions near the interface end up, and so the interface's dipole. Melting eight pairs again in r²SCAN moved their mean barriers by up to 0.7 eV, and the standard errors leave that out.", "A stack has a gap if r²SCAN gives it over 0.3 eV at its one k-point. The others are averaged in, and the mean is unsound if they are the majority.", "By our own rule, a cell is partly crystallised if its cations' strongest Bragg peak is over half a perfect crystal's. Glassy ones have 0.15 to 0.4 of it, and some lie between.", "The hybrid's gaps of these glasses can miss those of real films by about 2 eV either way. Silica's is 9.9 eV against a measured 8.9 (Afanas'ev and Stesmans, 2000)."], "against_photoemission": "This very pair wasn't compared. In the check's Si₀.₅₇Hf₀.₄₃O₁.₂₆N₀.₄₉ on Si, the insulator's conduction edge over the channel's valence edge is 0.38 eV above one group's measured value, and the barrier for holes is 0.60 eV above one group's measured value. Nitrogen moves the valence edge, and this design may miss by another amount.", "this_stack": {"electron_barrier_ev": 0.472, "hole_barrier_ev": 4.272, "r2scan_gap_at_one_k_point_ev": 1.202}, "mean_of_all_stacks": {"electron_barrier_ev": 1.445, "hole_barrier_ev": 3.295, "percent_with_a_gap": 50.0}, "partly_crystallised": false, "strongest_bragg_peak_of_the_cations": 0.208, "mean_atom_of_the_channel_faces": {"bonds_to_insulator_anions": 2.0, "bonds_to_insulator_cations": 0.25, "bonds_along_the_face": 0.0, "share_with_under_four_bonds": 0.0}, "largest_force_left_ev_angstrom": 0.043, "quench_ps": 13.8, "structure_from_learned_potential": {"lattice_angstrom": [[10.88, 0.0, 0.0], [0.0, 10.88, 0.0], [0.0, 0.0, 31.072]], "sites_fractional": [["Si", 0.0047, 0.0114, 0.4296], ["Si", 0.2103, 0.2321, 0.4352], ["Si", 0.9712, 0.4687, 0.4357], ["Si", 0.2766, 0.7731, 0.4446], ["Si", 0.4703, 0.9942, 0.4422], ["Si", 0.7629, 0.2581, 0.4448], ["Si", 0.5163, 0.5123, 0.442], ["Si", 0.7271, 0.7038, 0.443], ["Si", 0.1146, 0.3733, 0.3902], ["Si", 0.3649, 0.1243, 0.395], ["Si", 0.1284, 0.8652, 0.3954], ["Si", 0.3815, 0.6297, 0.398], ["Si", 0.6186, 0.3663, 0.3987], ["Si", 0.864, 0.1268, 0.3922], ["Si", 0.6189, 0.869, 0.4021], ["Si", 0.8665, 0.6161, 0.3935], ["Si", 0.9936, 0.2464, 0.3479], ["Si", 0.2458, 0.9958, 0.3504], ["Si", 0.9968, 0.7452, 0.3517], ["Si", 0.2517, 0.5041, 0.3526], ["Si", 0.4957, 0.2474, 0.352], ["Si", 0.7402, 0.9925, 0.3527], ["Si", 0.5008, 0.7527, 0.3519], ["Si", 0.7434, 0.4902, 0.3509], ["Si", 0.125, 0.125, 0.3064], ["Si", 0.375, 0.375, 0.3064], ["Si", 0.125, 0.625, 0.3064], ["Si", 0.375, 0.875, 0.3064], ["Si", 0.625, 0.125, 0.3064], ["Si", 0.875, 0.375, 0.3064], ["Si", 0.625, 0.625, 0.3064], ["Si", 0.875, 0.875, 0.3064], ["Si", 0.0, 0.0, 0.2626], ["Si", 0.25, 0.25, 0.2626], ["Si", 0.0, 0.5, 0.2626], ["Si", 0.25, 0.75, 0.2626], ["Si", 0.5, 0.0, 0.2626], ["Si", 0.75, 0.25, 0.2626], ["Si", 0.5, 0.5, 0.2626], ["Si", 0.75, 0.75, 0.2626], ["Si", 0.125, 0.375, 0.2188], ["Si", 0.375, 0.125, 0.2188], ["Si", 0.125, 0.875, 0.2188], ["Si", 0.375, 0.625, 0.2188], ["Si", 0.625, 0.375, 0.2188], ["Si", 0.875, 0.125, 0.2188], ["Si", 0.625, 0.875, 0.2188], ["Si", 0.875, 0.625, 0.2188], ["Si", 0.0, 0.25, 0.1751], ["Si", 0.25, 0.0, 0.1751], ["Si", 0.0, 0.75, 0.1751], ["Si", 0.25, 0.5, 0.1751], ["Si", 0.5, 0.25, 0.1751], ["Si", 0.75, 0.0, 0.1751], ["Si", 0.5, 0.75, 0.1751], ["Si", 0.75, 0.5, 0.1751], ["Si", 0.125, 0.125, 0.1313], ["Si", 0.375, 0.375, 0.1313], ["Si", 0.125, 0.625, 0.1313], ["Si", 0.375, 0.875, 0.1313], ["Si", 0.625, 0.125, 0.1313], ["Si", 0.875, 0.375, 0.1313], ["Si", 0.625, 0.625, 0.1313], ["Si", 0.875, 0.875, 0.1313], ["Si", 0.9991, 0.9999, 0.0854], ["Si", 0.2576, 0.2473, 0.0906], ["Si", 0.001, 0.4929, 0.088], ["Si", 0.2543, 0.7479, 0.0891], ["Si", 0.5092, 0.0002, 0.0852], ["Si", 0.7634, 0.2429, 0.0864], ["Si", 0.5025, 0.502, 0.0858], ["Si", 0.7514, 0.749, 0.0849], ["Si", 0.134, 0.3654, 0.0477], ["Si", 0.3901, 0.142, 0.0451], ["Si", 0.136, 0.8759, 0.0461], ["Si", 0.3825, 0.6384, 0.0422], ["Si", 0.6444, 0.379, 0.047], ["Si", 0.8893, 0.1263, 0.0351], ["Si", 0.6409, 0.8826, 0.0374], ["Si", 0.882, 0.6202, 0.0437], ["Si", 0.0712, 0.2085, 0.9966], ["Si", 0.2718, 0.0036, 0.0066], ["Si", 0.0257, 0.7321, 0.0038], ["Si", 0.2283, 0.5223, 0.008], ["Si", 0.536, 0.2554, 0.0006], ["Si", 0.7423, 0.0299, 0.987], ["Si", 0.4797, 0.7972, 0.9961], ["Si", 0.7582, 0.4967, 0.9969], ["O", 0.2451, 0.5648, 0.8193], ["Al", 0.6802, 0.8831, 0.6907], ["Al", 0.7122, 0.4289, 0.6948], ["O", 0.4393, 0.3174, 0.5508], ["Si", 0.4263, 0.8922, 0.9235], ["N", 0.0571, 0.939, 0.7421], ["N", 0.0899, 0.0618, 0.591], ["Si", 0.8717, 0.5086, 0.776], ["O", 0.9222, 0.9719, 0.4694], ["Al", 0.1159, 0.7488, 0.6271], ["O", 0.5373, 0.9572, 0.8007], ["O", 0.0468, 0.3041, 0.9566], ["N", 0.2095, 0.4677, 0.5433], ["Al", 0.6646, 0.372, 0.9236], ["Al", 0.8528, 0.5856, 0.8821], ["N", 0.644, 0.0413, 0.6689], ["Al", 0.7426, 0.5886, 0.5148], ["O", 0.3304, 0.5157, 0.7475], ["O", 0.9512, 0.0928, 0.6725], ["Si", 0.3929, 0.3971, 0.724], ["O", 0.1144, 0.2676, 0.7462], ["O", 0.3905, 0.3025, 0.767], ["Si", 0.9124, 0.7288, 0.5742], ["Al", 0.3395, 0.3772, 0.5135], ["N", 0.1641, 0.0882, 0.9758], ["Si", 0.5476, 0.1256, 0.9273], ["N", 0.0075, 0.07, 0.8191], ["Si", 0.3687, 0.76, 0.7217], ["Al", 0.9548, 0.1259, 0.6147], ["N", 0.4423, 0.2015, 0.8409], ["Al", 0.2343, 0.227, 0.7827], ["N", 0.7601, 0.671, 0.5758], ["O", 0.7715, 0.522, 0.7368], ["Si", 0.0655, 0.9343, 0.5593], ["N", 0.8522, 0.7665, 0.8792], ["N", 0.0296, 0.507, 0.7685], ["O", 0.0041, 0.6342, 0.5516], ["Si", 0.3917, 0.4267, 0.9339], ["O", 0.4248, 0.1699, 0.6975], ["N", 0.0588, 0.4989, 0.4797], ["O", 0.9519, 0.7123, 0.6262], ["Al", 0.5546, 0.053, 0.8452], ["Si", 0.0361, 0.3519, 0.7795], ["Al", 0.7932, 0.0957, 0.6993], ["O", 0.4225, 0.4487, 0.4752], ["O", 0.2395, 0.0696, 0.7863], ["N", 0.1287, 0.3209, 0.8246], ["N", 0.2185, 0.2752, 0.4903], ["O", 0.63, 0.2665, 0.788], ["O", 0.7454, 0.0592, 0.8482], ["O", 0.7483, 0.2741, 0.7113], ["N", 0.9595, 0.7628, 0.9544], ["Al", 0.8344, 0.2844, 0.546], ["Si", 0.4433, 0.3114, 0.6012], ["Al", 0.4748, 0.55, 0.6552], ["N", 0.8163, 0.7224, 0.4878], ["N", 0.1985, 0.1002, 0.671], ["Si", 0.763, 0.2582, 0.765], ["N", 0.9992, 0.2703, 0.5286], ["Al", 0.6402, 0.5668, 0.8357], ["N", 0.5184, 0.3537, 0.9554], ["Si", 0.9385, 0.358, 0.9262], ["Si", 0.164, 0.835, 0.8739], ["N", 0.5162, 0.4707, 0.8147], ["Al", 0.397, 0.5749, 0.7976], ["O", 0.7163, 0.7596, 0.6555], ["N", 0.679, 0.5432, 0.894], ["O", 0.5257, 0.0915, 0.4786], ["Al", 0.1027, 0.1425, 0.5086], ["N", 0.9974, 0.4929, 0.8992], ["N", 0.2189, 0.7228, 0.7352], ["O", 0.8618, 0.3701, 0.4534], ["O", 0.3979, 0.1678, 0.9257], ["N", 0.2268, 0.7418, 0.4969], ["Al", 0.2539, 0.0368, 0.6087], ["N", 0.9142, 0.2313, 0.8907], ["Si", 0.3352, 0.2262, 0.8823], ["Si", 0.9075, 0.8678, 0.9186], ["N", 0.9185, 0.8765, 0.5576], ["Al", 0.2447, 0.5056, 0.5979], ["N", 0.6596, 0.213, 0.901], ["O", 0.7998, 0.1117, 0.7609], ["N", 0.819, 0.5923, 0.8201], ["N", 0.5807, 0.078, 0.5675], ["N", 0.3821, 0.9174, 0.9783], ["O", 0.7319, 0.2058, 0.5], ["N", 0.8153, 0.1919, 0.5966], ["Si", 0.7919, 0.1288, 0.8955], ["Si", 0.7868, 0.754, 0.8301], ["O", 0.1422, 0.6934, 0.8861], ["O", 0.3275, 0.2243, 0.619], ["O", 0.1486, 0.8229, 0.5801], ["N", 0.9561, 0.7154, 0.7167], ["Si", 0.5788, 0.6237, 0.9313], ["O", 0.5243, 0.4416, 0.699], ["Si", 0.0836, 0.0119, 0.6876], ["Si", 0.4992, 0.3151, 0.8084], ["Si", 0.648, 0.7311, 0.6086], ["O", 0.6326, 0.8166, 0.7386], ["Si", 0.1177, 0.9875, 0.7934], ["O", 0.5571, 0.8354, 0.5933], ["N", 0.3449, 0.9569, 0.5569], ["N", 0.1174, 0.8684, 0.6676], ["Al", 0.853, 0.0301, 0.808], ["O", 0.413, 0.9981, 0.63], ["O", 0.8415, 0.8641, 0.7966], ["Si", 0.6344, 0.082, 0.5149], ["O", 0.426, 0.6741, 0.6841], ["O", 0.5836, 0.5926, 0.615], ["Si", 0.7443, 0.5175, 0.5978], ["N", 0.6094, 0.1218, 0.9788], ["O", 0.6505, 0.5917, 0.9766], ["O", 0.1964, 0.1502, 0.8824], ["N", 0.8091, 0.401, 0.9549], ["N", 0.3056, 0.3783, 0.8896], ["Al", 0.1796, 0.0277, 0.9213], ["O", 0.1951, 0.6129, 0.632], ["O", 0.0501, 0.9283, 0.8988], ["O", 0.5712, 0.2849, 0.6247], ["N", 0.5304, 0.991, 0.8994], ["N", 0.1253, 0.6187, 0.9844], ["N", 0.1369, 0.9786, 0.5129], ["Al", 0.9008, 0.8498, 0.7439], ["O", 0.1485, 0.8622, 0.8222], ["Al", 0.0493, 0.1934, 0.856], ["N", 0.6308, 0.7363, 0.824], ["O", 0.3888, 0.4526, 0.6188], ["N", 0.6322, 0.591, 0.4674], ["O", 0.7012, 0.9554, 0.5066], ["O", 0.4364, 0.7266, 0.7724], ["Si", 0.5628, 0.8192, 0.7845], ["N", 0.7889, 0.5063, 0.65], ["Al", 0.1256, 0.6181, 0.515], ["N", 0.8754, 0.3461, 0.7859], ["Al", 0.661, 0.1468, 0.6143], ["Al", 0.0622, 0.6332, 0.9305], ["N", 0.2831, 0.9024, 0.8995], ["O", 0.0955, 0.1294, 0.4478], ["O", 0.8215, 0.9352, 0.708], ["Al", 0.1778, 0.4561, 0.8595], ["N", 0.8177, 0.0013, 0.9336], ["N", 0.7628, 0.4436, 0.5511], ["Si", 0.2723, 0.8967, 0.5126], ["Si", 0.3009, 0.2096, 0.6726], ["Al", 0.8402, 0.8802, 0.5043], ["O", 0.4479, 0.558, 0.9187], ["Si", 0.4799, 0.965, 0.582], ["Al", 0.176, 0.5839, 0.7654], ["N", 0.5193, 0.7681, 0.9415], ["O", 0.2897, 0.4379, 0.9708], ["Si", 0.0963, 0.7934, 0.7145], ["N", 0.3603, 0.9009, 0.4647], ["Si", 0.1005, 0.3788, 0.512], ["Al", 0.8618, 0.6557, 0.6706], ["O", 0.2904, 0.3531, 0.6898], ["O", 0.4091, 0.8995, 0.7121], ["Al", 0.4726, 0.0242, 0.6827]]}, "structure_after_r2scan": {"lattice_angstrom": [[10.88, 0.0, 0.0], [0.0, 10.88, 0.0], [0.0, 0.0, 31.072]], "sites_fractional": [["Si", 0.0009, 0.0125, 0.4278], ["Si", 0.2069, 0.2348, 0.4328], ["Si", 0.9665, 0.4707, 0.4341], ["Si", 0.2732, 0.7757, 0.4433], ["Si", 0.4661, 0.9967, 0.4409], ["Si", 0.7609, 0.2607, 0.4427], ["Si", 0.5134, 0.5139, 0.4406], ["Si", 0.7234, 0.707, 0.442], ["Si", 0.1113, 0.3772, 0.3891], ["Si", 0.3628, 0.1269, 0.394], ["Si", 0.1257, 0.8659, 0.3951], ["Si", 0.3793, 0.6323, 0.3976], ["Si", 0.6147, 0.367, 0.3981], ["Si", 0.861, 0.1275, 0.3908], ["Si", 0.6159, 0.8715, 0.4025], ["Si", 0.8627, 0.6199, 0.3932], ["Si", 0.9934, 0.2464, 0.3473], ["Si", 0.2447, 0.9956, 0.3499], ["Si", 0.9961, 0.745, 0.351], ["Si", 0.2519, 0.5047, 0.3518], ["Si", 0.4955, 0.2471, 0.351], ["Si", 0.7383, 0.9917, 0.3519], ["Si", 0.5005, 0.7533, 0.3515], ["Si", 0.7432, 0.4898, 0.3505], ["Si", 0.125, 0.125, 0.3064], ["Si", 0.375, 0.375, 0.3064], ["Si", 0.125, 0.625, 0.3064], ["Si", 0.375, 0.875, 0.3064], ["Si", 0.625, 0.125, 0.3064], ["Si", 0.875, 0.375, 0.3064], ["Si", 0.625, 0.625, 0.3064], ["Si", 0.875, 0.875, 0.3064], ["Si", 0.0, 0.0, 0.2626], ["Si", 0.25, 0.25, 0.2626], ["Si", 0.0, 0.5, 0.2626], ["Si", 0.25, 0.75, 0.2626], ["Si", 0.5, 0.0, 0.2626], ["Si", 0.75, 0.25, 0.2626], ["Si", 0.5, 0.5, 0.2626], ["Si", 0.75, 0.75, 0.2626], ["Si", 0.125, 0.375, 0.2188], ["Si", 0.375, 0.125, 0.2188], ["Si", 0.125, 0.875, 0.2188], ["Si", 0.375, 0.625, 0.2188], ["Si", 0.625, 0.375, 0.2188], ["Si", 0.875, 0.125, 0.2188], ["Si", 0.625, 0.875, 0.2188], ["Si", 0.875, 0.625, 0.2188], ["Si", 0.0, 0.25, 0.1751], ["Si", 0.25, 0.0, 0.1751], ["Si", 0.0, 0.75, 0.1751], ["Si", 0.25, 0.5, 0.1751], ["Si", 0.5, 0.25, 0.1751], ["Si", 0.75, 0.0, 0.1751], ["Si", 0.5, 0.75, 0.1751], ["Si", 0.75, 0.5, 0.1751], ["Si", 0.125, 0.125, 0.1313], ["Si", 0.375, 0.375, 0.1313], ["Si", 0.125, 0.625, 0.1313], ["Si", 0.375, 0.875, 0.1313], ["Si", 0.625, 0.125, 0.1313], ["Si", 0.875, 0.375, 0.1313], ["Si", 0.625, 0.625, 0.1313], ["Si", 0.875, 0.875, 0.1313], ["Si", 0.9988, 0.9998, 0.0854], ["Si", 0.2567, 0.2482, 0.0905], ["Si", 0.0001, 0.4926, 0.0878], ["Si", 0.2533, 0.7482, 0.0888], ["Si", 0.5084, 0.0014, 0.0852], ["Si", 0.7627, 0.2439, 0.0863], ["Si", 0.5016, 0.5029, 0.086], ["Si", 0.7499, 0.7492, 0.085], ["Si", 0.1338, 0.3659, 0.0471], ["Si", 0.3878, 0.1419, 0.0446], ["Si", 0.1336, 0.8755, 0.0455], ["Si", 0.3812, 0.6377, 0.0415], ["Si", 0.6422, 0.379, 0.0467], ["Si", 0.8886, 0.1274, 0.0348], ["Si", 0.6379, 0.8817, 0.0368], ["Si", 0.8797, 0.6204, 0.0435], ["Si", 0.069, 0.2102, 0.9965], ["Si", 0.2684, 0.0039, 0.0067], ["Si", 0.0226, 0.7316, 0.0036], ["Si", 0.227, 0.5232, 0.0076], ["Si", 0.5324, 0.2552, 0.0007], ["Si", 0.7392, 0.0302, 0.9877], ["Si", 0.4763, 0.797, 0.9962], ["Si", 0.7564, 0.4965, 0.9971], ["O", 0.2413, 0.5649, 0.8185], ["Al", 0.6755, 0.8846, 0.6898], ["Al", 0.7097, 0.4304, 0.6939], ["O", 0.4324, 0.3163, 0.5497], ["Si", 0.423, 0.8921, 0.9235], ["N", 0.0526, 0.9392, 0.7414], ["N", 0.0851, 0.0595, 0.5926], ["Si", 0.8685, 0.5094, 0.7756], ["O", 0.9214, 0.9759, 0.4689], ["Al", 0.1135, 0.7513, 0.6254], ["O", 0.5352, 0.9579, 0.7999], ["O", 0.0448, 0.304, 0.9556], ["N", 0.205, 0.4692, 0.5419], ["Al", 0.6612, 0.3722, 0.9236], ["Al", 0.8506, 0.5863, 0.8824], ["N", 0.6405, 0.0437, 0.6683], ["Al", 0.7399, 0.5883, 0.5125], ["O", 0.327, 0.5168, 0.7469], ["O", 0.9467, 0.0955, 0.6723], ["Si", 0.3889, 0.3983, 0.7233], ["O", 0.114, 0.2706, 0.7457], ["O", 0.3869, 0.3038, 0.7664], ["Si", 0.9086, 0.732, 0.5725], ["Al", 0.3355, 0.3781, 0.5116], ["N", 0.1614, 0.0894, 0.9753], ["Si", 0.5447, 0.1249, 0.927], ["N", 0.0038, 0.0727, 0.8178], ["Si", 0.3645, 0.762, 0.721], ["Al", 0.9501, 0.1276, 0.6139], ["N", 0.4389, 0.2016, 0.8399], ["Al", 0.2315, 0.2269, 0.7829], ["N", 0.7568, 0.6728, 0.5754], ["O", 0.7664, 0.5204, 0.7368], ["Si", 0.0613, 0.937, 0.5587], ["N", 0.85, 0.7669, 0.8781], ["N", 0.0261, 0.508, 0.7679], ["O", 0.9981, 0.635, 0.5504], ["Si", 0.3893, 0.4276, 0.9331], ["O", 0.4193, 0.1721, 0.6969], ["N", 0.0532, 0.5003, 0.4785], ["O", 0.9491, 0.7145, 0.6248], ["Al", 0.5512, 0.053, 0.8448], ["Si", 0.0337, 0.353, 0.7789], ["Al", 0.7886, 0.0964, 0.6985], ["O", 0.4199, 0.4517, 0.4744], ["O", 0.2357, 0.0696, 0.7854], ["N", 0.1248, 0.3217, 0.8242], ["N", 0.2141, 0.2775, 0.4882], ["O", 0.6269, 0.2677, 0.7869], ["O", 0.7421, 0.0597, 0.8478], ["O", 0.7445, 0.2748, 0.7103], ["N", 0.9565, 0.7614, 0.9535], ["Al", 0.8315, 0.2854, 0.5443], ["Si", 0.4372, 0.3131, 0.5999], ["Al", 0.469, 0.5518, 0.6541], ["N", 0.8132, 0.7241, 0.4872], ["N", 0.1941, 0.1019, 0.6704], ["Si", 0.7599, 0.2593, 0.764], ["N", 0.9968, 0.2705, 0.5276], ["Al", 0.6378, 0.5666, 0.8354], ["N", 0.5145, 0.3537, 0.9549], ["Si", 0.936, 0.3583, 0.9258], ["Si", 0.1604, 0.8365, 0.8735], ["N", 0.5137, 0.4715, 0.8134], ["Al", 0.3931, 0.5756, 0.797], ["O", 0.7126, 0.7621, 0.6543], ["N", 0.6772, 0.5438, 0.8934], ["O", 0.5211, 0.0935, 0.4778], ["Al", 0.0989, 0.1456, 0.5053], ["N", 0.9965, 0.4928, 0.8981], ["N", 0.2149, 0.7243, 0.7345], ["O", 0.8587, 0.3723, 0.4529], ["O", 0.3949, 0.1673, 0.9248], ["N", 0.2212, 0.7453, 0.4957], ["Al", 0.2519, 0.0441, 0.6071], ["N", 0.9102, 0.2325, 0.8899], ["Si", 0.3326, 0.2267, 0.8817], ["Si", 0.9039, 0.8675, 0.9183], ["N", 0.9136, 0.88, 0.5566], ["Al", 0.2408, 0.5102, 0.5957], ["N", 0.6561, 0.2131, 0.9004], ["O", 0.7967, 0.1129, 0.7601], ["N", 0.8166, 0.5925, 0.8198], ["N", 0.5773, 0.0794, 0.5661], ["N", 0.3782, 0.9165, 0.9776], ["O", 0.7287, 0.2075, 0.4985], ["N", 0.8113, 0.1948, 0.5959], ["Si", 0.7886, 0.1289, 0.8954], ["Si", 0.7837, 0.754, 0.8295], ["O", 0.1384, 0.6944, 0.8852], ["O", 0.3211, 0.2259, 0.6182], ["O", 0.1422, 0.8222, 0.5779], ["N", 0.952, 0.7159, 0.7155], ["Si", 0.5767, 0.6239, 0.9309], ["O", 0.5197, 0.4431, 0.6981], ["Si", 0.0797, 0.0124, 0.6864], ["Si", 0.4963, 0.3157, 0.8078], ["Si", 0.6439, 0.7326, 0.6074], ["O", 0.6294, 0.817, 0.7378], ["Si", 0.1132, 0.9882, 0.7927], ["O", 0.5523, 0.8368, 0.5926], ["N", 0.3398, 0.9579, 0.5565], ["N", 0.1141, 0.8689, 0.6668], ["Al", 0.849, 0.0312, 0.8075], ["O", 0.4106, 0.003, 0.6289], ["O", 0.8372, 0.8647, 0.7957], ["Si", 0.6308, 0.084, 0.5134], ["O", 0.4221, 0.6749, 0.6838], ["O", 0.5776, 0.5957, 0.6144], ["Si", 0.7442, 0.5192, 0.5965], ["N", 0.6071, 0.1229, 0.9782], ["O", 0.649, 0.5903, 0.9757], ["O", 0.1937, 0.1507, 0.8815], ["N", 0.807, 0.4021, 0.9541], ["N", 0.3038, 0.3786, 0.8884], ["Al", 0.1779, 0.029, 0.9211], ["O", 0.1933, 0.6155, 0.631], ["O", 0.047, 0.9286, 0.8984], ["O", 0.565, 0.2865, 0.6235], ["N", 0.5268, 0.991, 0.8988], ["N", 0.1227, 0.6191, 0.9841], ["N", 0.134, 0.9842, 0.5131], ["Al", 0.8953, 0.8495, 0.7429], ["O", 0.1433, 0.8629, 0.8215], ["Al", 0.046, 0.194, 0.8557], ["N", 0.6282, 0.7355, 0.8226], ["O", 0.3841, 0.4545, 0.6173], ["N", 0.63, 0.5925, 0.4658], ["O", 0.6979, 0.9577, 0.5052], ["O", 0.4321, 0.7285, 0.7718], ["Si", 0.5597, 0.8196, 0.7838], ["N", 0.7858, 0.5084, 0.6492], ["Al", 0.1189, 0.6213, 0.513], ["N", 0.873, 0.3464, 0.7848], ["Al", 0.6563, 0.1491, 0.613], ["Al", 0.0612, 0.6335, 0.9303], ["N", 0.2803, 0.904, 0.8983], ["O", 0.0936, 0.1303, 0.4455], ["O", 0.8168, 0.9364, 0.7073], ["Al", 0.1736, 0.457, 0.8596], ["N", 0.8143, 0.0016, 0.933], ["N", 0.7609, 0.4447, 0.5502], ["Si", 0.2674, 0.8992, 0.5114], ["Si", 0.2952, 0.2119, 0.6721], ["Al", 0.8369, 0.8828, 0.5025], ["O", 0.4474, 0.5574, 0.9169], ["Si", 0.4759, 0.967, 0.5808], ["Al", 0.1723, 0.5855, 0.7649], ["N", 0.5163, 0.7677, 0.941], ["O", 0.2853, 0.4418, 0.9688], ["Si", 0.0921, 0.7943, 0.7136], ["N", 0.3568, 0.9029, 0.4641], ["Si", 0.0967, 0.3806, 0.5104], ["Al", 0.8588, 0.6587, 0.6688], ["O", 0.2859, 0.3555, 0.6891], ["O", 0.4062, 0.9011, 0.7106], ["Al", 0.469, 0.0276, 0.6816]]}, "definitions": "The barrier for holes is the channel's valence edge less the insulator's, and that for electrons is the insulator's conduction edge less the channel's. By our own rule, the glass's valence edge passes over one filled level for every 20 anions, which in oxides usually puts it 0.2 to 0.7 eV under the highest, and with nitrogen can put it further. Its conduction edge passes over up to as many empty levels that are spread over fewer than ten atoms.", "run_times": ["r²SCAN and HSE06 on the channel's crystal in our DFT code (8 atoms): 26 s on 16 vCPUs (Intel Xeon).", "melt, quench and vibrations of the glass with PET-MAD, 6 runs (125 atoms): 3,149 to 3,242 s each on 4 vCPUs (AMD EPYC).", "r²SCAN relaxation of the glass in our DFT code, 6 runs (125 atoms): 119 to 479 s each on 16 vCPUs (AMD EPYC).", "levels of the glass in our DFT code, once with HSE06 and twice with dielectric-dependent PBE0, 6 runs (125 atoms): 176 to 347 s each on 16 vCPUs (AMD EPYC, Intel Xeon).", "melt and quench of the insulator on the channel with PET-MAD, 10 runs (245 atoms): 767 to 2,510 s each on 16 vCPUs (AMD EPYC, Intel Xeon).", "r²SCAN relaxation of the stack in our DFT code, 10 runs (245 atoms): 85 to 285 s each on 16 vCPUs (AMD EPYC, Intel Xeon)."]}